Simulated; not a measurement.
{"formula": "RbSmS4", "space_group": "P4/nbm", "property": "effective masses", "method": {"name": "r²SCAN+rVV10 without spin–orbit coupling or phonons, as the bare bands' conductivity masses, averaged over each edge's carriers at 300 K", "program": "Our DFT code and BoltzTraP2 26.3.1", "known_error": "We have no test with 4f electrons in the core, and in our tests against HSE06 with spin–orbit coupling, r²SCAN's mean masses were 8% off for the electrons of 12 semiconductors and 13% off for the holes of nine, which were mostly too light."}, "notes": ["A carrier's mass is the harmonic mean over directions.", "The distance to the next band is the least at one k-point, among the states within 0.1 eV of the edge.", "Real 4f levels, which are left out, can lie within the gap, and then take the place of a band edge.", "Values are capped at 50 mₑ. A heavier mass is only rough, and the interpolation's noise can make it far too light.", "Coordinates of k are in the reciprocal axes of the conventional cell.", "The remaining notes are on the crystal's structure and ground state.", "Sm is calculated as trivalent, with its 4f electrons held in the core, so their moment and levels are left out. Its PAW file is pslibrary's, regenerated with an added f projector that was set by agreement with VASP.", "Sm's empty 4f level may really lie below the conduction band, and narrow the gap.", "The gap in r²SCAN+rVV10 is typically 20 to 30% too narrow, by our tests."], "structure": {"origin_choice": 2, "cell": {"a": 6.001, "c": 8.212}, "sites": [["Rb", "2a", 0.25, 0.25, 0], ["Sm", "2b", 0.25, 0.25, 0.5], ["S", "8m", 0.1261, 0.8739, 0.298]], "relaxed_in": "r²SCAN+rVV10", "starting_structure": "a calculated one from the Alexandria database"}, "values": {"electron_mass_mₑ": 0.61, "electron_masses_by_direction_mₑ": {"in the ab plane": 0.43, "along c": 3.6}, "electron_density_of_states_mass_mₑ": 2.3, "effective_density_of_conduction_states_at_300_K_per_cm3": 8.8e+19, "conduction_bottom_at": "near k = (0.29, 0.29, 0)", "distance_to_the_next_conduction_band_eV": 0.39, "hole_mass_mₑ": 0.5, "hole_masses_by_direction_mₑ": {"in the ab plane": 0.33, "along c": "over 50"}, "hole_density_of_states_mass_mₑ": 1.2, "effective_density_of_valence_states_at_300_K_per_cm3": 3.2e+19, "valence_top_at": "Γ", "distance_to_the_next_valence_band_eV": 0.74}, "ground_state": {"method": "r²SCAN+rVV10", "program": "our DFT code", "energy_above_hull_meV_per_atom": 1, "magnetic_order_without_4f_moments": "none"}, "notes_on_the_results": {"notes": ["Holes, whose edge lies at Γ: 0.33 mₑ in the ab plane and 77 along c, with a harmonic mean of 0.50. Their density-of-states mass, with all bands and valleys, is 1.16 mₑ. At the edge's own wavevector, the next band lies 0.86 eV lower. Among the states within 0.1 eV of the edge, that vertical distance falls to about 0.74 eV."]}, "run_times": {"this_property": ["Our DFT code, r²SCAN+rVV10 single point with band energies, 2 runs (12 atoms, 36 k-points): 8 s (bands at 1 k-point) and 14 s (bands at 30 k-points) on 4 vCPUs (Intel Xeon).", "Our DFT code, r²SCAN+rVV10 single point with band energies, 5 runs (12 atoms, 36 k-points): from 10 s (bands at 216 k-points) to 17 s (bands at 251 k-points) on 16 vCPUs (Intel Xeon), summing to 68 s.", "BoltzTraP2, band interpolation and Boltzmann transport (12 atoms, 3 bands, 706 irreducible k-points): 28 s on 4 vCPUs (Intel Xeon).", "Together these used 21 vCPU-minutes."]}}